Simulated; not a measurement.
{"formula": "Ni3OF5", "space_group": "P1", "property": "electric field gradients and quadrupole couplings", "method": {"name": "r²SCAN+U (U = 2.4 eV on Ni)", "program": "our DFT code", "known_error": "In our tests on 74 crystals, none a known magnet or with a U, 83 quadrupole couplings lay typically 10% from the measured ones, but small ones can be far off, and in four salts with nearly degenerate d orbitals Fe's Mössbauer splittings were mostly 1.6 to 3 times too large."}, "notes": ["The gradients are for atoms at rest. Vzz is the tensor's principal value of largest size. A coupling is the size of eQVzz/h, for the isotope's tabulated quadrupole moment Q (Stone, IAEA, INDC(NDS)-0833, 2021). A site's number counts its element's sites in the structure's order.", "The gradients are those of the magnetic state, whose order, uneven filling of the orbitals or slight distortion can give a site a gradient or an asymmetry that the structure's symmetry forbids. Where it makes a site's atoms differ, the largest is given. An NQR line leaves out the hyperfine field of that order, which would split it.", "The remaining notes are on the crystal's structure and ground state.", "In our tests on five chlorides and bromides, the gap in r²SCAN with a U was up to 1.5 eV too narrow. We have tested no fluoride, whose gap may be several eV too narrow.", "r²SCAN+U can choose the wrong magnetic order, or give one to a crystal that really has none."], "caution": "Some of these results are doubtful; see the notes after them.", "structure": {"cell": {"a": 4.652, "b": 5.566, "c": 7.677, "alpha": 86.13, "beta": 90, "gamma": 90.03}, "sites": [["Ni", "1a", 0, 0, 0], ["Ni", "1a", 0, 0.6713, 0.3219], ["Ni", "1a", 0.5037, 0.4959, 0.9886], ["Ni", "1a", 0.512, 0.8402, 0.6576], ["Ni", "1a", 0.5253, 0.1594, 0.3291], ["Ni", "1a", 0.9984, 0.3237, 0.6537], ["O", "1a", 0.7041, 0.1272, 0.558], ["O", "1a", 0.8127, 0.961, 0.2259], ["F", "1a", 0.2026, 0.0323, 0.7651], ["F", "1a", 0.2043, 0.3657, 0.4215], ["F", "1a", 0.2064, 0.6982, 0.091], ["F", "1a", 0.3047, 0.8665, 0.4271], ["F", "1a", 0.3097, 0.5321, 0.7532], ["F", "1a", 0.3148, 0.1966, 0.0964], ["F", "1a", 0.704, 0.7953, 0.8912], ["F", "1a", 0.7044, 0.462, 0.2222], ["F", "1a", 0.8083, 0.6277, 0.5572], ["F", "1a", 0.8119, 0.2981, 0.8909]], "relaxed_in": "r²SCAN+U (U = 2.4 eV on Ni)", "starting_structure": "a calculated one from the Alexandria database"}, "values": {"sites": {"Ni1": {"Vzz_1e21_V_per_m2": 2.8, "asymmetry": 0.74, "isotope": "61Ni", "quadrupole_coupling_size_MHz": 11.0, "highest_NQR_line_MHz": 5.96}, "Ni2": {"Vzz_1e21_V_per_m2": 2.3, "asymmetry": 0.82, "isotope": "61Ni", "quadrupole_coupling_size_MHz": 9.0, "highest_NQR_line_MHz": 4.98}, "Ni3": {"Vzz_1e21_V_per_m2": -1.63, "asymmetry": 0.38, "isotope": "61Ni", "quadrupole_coupling_size_MHz": 6.4, "highest_NQR_line_MHz": 3.28}, "Ni4": {"Vzz_1e21_V_per_m2": 2.85, "asymmetry": 0.55, "isotope": "61Ni", "quadrupole_coupling_size_MHz": 11.2, "highest_NQR_line_MHz": 5.86}, "Ni5": {"Vzz_1e21_V_per_m2": -2.0, "asymmetry": 0.62, "isotope": "61Ni", "quadrupole_coupling_size_MHz": 7.85, "highest_NQR_line_MHz": 4.17}, "Ni6": {"Vzz_1e21_V_per_m2": -3.54, "asymmetry": 0.79, "isotope": "61Ni", "quadrupole_coupling_size_MHz": 13.9, "highest_NQR_line_MHz": 7.62}, "O1": {"Vzz_1e21_V_per_m2": 16.7, "asymmetry": 0.13, "Vzz_axis": "at 90° to its shortest bond (to Ni)", "isotope": "17O", "quadrupole_coupling_size_MHz": 10.4, "highest_NQR_line_MHz": 3.1}, "O2": {"Vzz_1e21_V_per_m2": 16.8, "asymmetry": 0.16, "Vzz_axis": "at 88° to its shortest bond (to Ni)", "isotope": "17O", "quadrupole_coupling_size_MHz": 10.4, "highest_NQR_line_MHz": 3.11}, "F1": {"Vzz_1e21_V_per_m2": -9.41, "asymmetry": 0.41}, "F2": {"Vzz_1e21_V_per_m2": -9.07, "asymmetry": 0.41}, "F3": {"Vzz_1e21_V_per_m2": -9.14, "asymmetry": 0.57}, "F4": {"Vzz_1e21_V_per_m2": -9.25, "asymmetry": 0.58}, "F5": {"Vzz_1e21_V_per_m2": -8.84, "asymmetry": 0.43}, "F6": {"Vzz_1e21_V_per_m2": -9.42, "asymmetry": 0.34}, "F7": {"Vzz_1e21_V_per_m2": -9.44, "asymmetry": 0.39}, "F8": {"Vzz_1e21_V_per_m2": -9.56, "asymmetry": 0.33}, "F9": {"Vzz_1e21_V_per_m2": -9.63, "asymmetry": 0.39}, "F10": {"Vzz_1e21_V_per_m2": -9.4, "asymmetry": 0.35}}}, "ground_state": {"method": "r²SCAN+U", "program": "our DFT code", "energy_above_hull_meV_per_atom": 68, "magnetic_order": "antiferromagnetic"}, "notes_on_the_results": {"notes": ["By Löwdin's projections, O1's p orbital along the axis of Vzz holds 1.23 electrons, and the two across it 1.79 each on average; O2's p orbital along the axis of Vzz holds 1.23 electrons, and the two across it 1.80 each on average. These counts move charge from anions to cations, so they compare only between sites with like neighbours, and to about 0.03 electron. In our tests such counts followed large changes of a gradient, but not always those of about 10%.", "The gradient at Ni1, Ni2, Ni3, Ni4, Ni5 and Ni6 is less sure than the known error says. In our repeats of gradients over 0.3 × 10²¹ V/m² that passed our other checks, our DFT code's and VASP's sizes differed by over a quarter at 17 of 48 sites of Ni and 12 of 44 of Ir, against 4% of all others.", "Where the asymmetry is near 1, Vzz's sign and axis say little."]}, "run_times": {"this_property": ["Our DFT code, r²SCAN+U single point with electric field gradients (36 atoms, 100 k-points, spin-polarised): 3.4 min on 16 vCPUs (AMD EPYC).", "Our DFT code, r²SCAN+U single point (36 atoms, 100 k-points, spin-polarised): 2.0 min on 16 vCPUs (AMD EPYC).", "Together these used 86 vCPU-minutes."]}}